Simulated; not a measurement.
{"formula": "Ba2CuGa3Sn4", "space_group": "P-4m2", "property": "optical response and colour of a metal", "method": {"name": "r²SCAN", "program": "dft", "known_error": "In our tests on 21 metals, its reflectance near 633 nm missed the measured one by 4 percentage points in the median, but by 19 to 28 in copper, TiN and AuAl₂, and in an earlier test by 38 in VN."}, "notes": ["The spectrum is that of independent particles, without local fields or spin–orbit coupling. The free electrons' damping isn't calculated, but taken as 0.1 eV. The transitions between bands are smeared by 0.1 eV, and their lifetimes, which would smooth peaks and dips, are left out.", "A reflectance is a flat surface's at normal incidence, and the colour is that of its mirror reflection in daylight. They and ε are means over polarisations. The film is free-standing and has that mean ε, and the sunlight is AM1.5G. The sphere is far smaller than the wavelength, and a value for a range is a mean over photon energy.", "The lowest plasmon is taken as the first energy at which ε₁ rises through zero with an ε₂ under 2, or under 5 if that zero is sharp. The strongest peak of energy loss can lie far higher. Over 8 eV ε₁ often grazes zero, so the plasmon can be many eV wide, and another zero could have counted. Its energy hasn't been tested against measurement.", "The remaining notes are on the crystal's structure and ground state.", "r²SCAN puts grey tin, the reference for Sn, about 0.1 eV per atom too far below white tin, the metal (against the real difference in Mehl et al., arXiv:2010.07168). So a metal's formation energy can be about 0.1 eV too high for each Sn atom, as our fit to measured intermetallics also finds, with a wide scatter. That changes its energy above the hull only where elemental Sn is a competing phase."], "structure": {"cell": {"a": 4.936, "c": 10.778}, "sites": [["Ba", "2g", 0, 0.5, 0.2356], ["Cu", "1a", 0, 0, 0], ["Ga", "1b", 0.5, 0.5, 0], ["Ga", "2g", 0, 0.5, 0.6298], ["Sn", "1c", 0.5, 0.5, 0.5], ["Sn", "1d", 0, 0, 0.5], ["Sn", "2g", 0, 0.5, 0.8814]], "relaxed_in": "r²SCAN", "starting_structure": "a calculated one from the Alexandria database"}, "values": {"unscreened_plasma_energy_of_free_electrons_eV": 4.65, "least_unscreened_plasma_energy_over_polarisations_eV": 1.51, "polarisation_of_plasmon_and_onset": "across c", "lowest_plasmon_eV": 11.63, "interband_onset_eV": null, "reflectance_percent": {"450 nm": 58, "550 nm": 58, "633 nm": 58, "650 nm": 58}, "permittivity_at_633_nm": {"ε1": -0.81, "ε2": 25}, "interband_ε2": {"0.5 eV": 45, "0.75 eV": 28, "1 eV": 18, "1.25 eV": 18, "1.5 eV": 24, "2 eV": 24, "3 eV": 16, "5 eV": 5.8}, "plasmonic_quality_−ε1/ε2_at_633_nm": 0.03, "colour_CIELAB": {"L*": 81, "a*": 1, "b*": 0, "C*": 1}, "sunlight_absorbed_by_an_opaque_piece_percent": 39, "daylight_through_a_10_nm_film_percent": 19, "width_of_hyperbolic_range_eV": 0.32, "absorption_of_a_small_sphere_in_water_um2_per_um3": {"400 to 700 nm": 13, "700 to 1350 nm": 4.8}, "mean_interband_ε2_from_800_to_2500_nm": 24}, "ground_state": {"method": "r²SCAN", "program": "dft", "energy_above_hull_meV_per_atom": 61, "magnetic_order": "none"}, "notes_on_the_results": {"notes": ["The free electrons' plasma energy is 4.65 eV (5.6 across c and 1.5 along c). The plasmon is given for light polarised across c, where the crystal conducts best. With the transitions between bands, the lowest plasmon lies at 11.63 eV, where that polarisation's ε₁ rises through zero and ε₂, with the free electrons' part, is 0.39.", "Up to 8 eV, the mean ε₂ of the transitions between bands has a local peak of 27 at 1.8 eV. For light polarised across c, the ε₂ of the transitions between bands is already over 1 at 0.3 eV, the lowest energy that is looked at, so no onset is given. A clear window, in which it stays under 1 just above the plasmon, is looked for only where the plasmon lies under 5 eV.", "At 633 nm, by axis, ε is −3.5 + 22i across c and 4.6 + 31i along c.", "The absorption of a small sphere of it in water has no strong, clear peak between 0.5 and 5 eV, but rises to 85 μm² per μm³ by 5 eV. The sphere's plasmon needs ε₁ near −3.5 and a small ε₂.", "From 0.78 eV to 1.10 eV the crystal is hyperbolic: ε₁ is negative for one polarisation and positive for another, and in both larger in size than ε₂. The loss matters least at 0.96 eV, where ε is −34 + 27i across c and 22 + 13i along c. Its lower end is set by the positive ε₁, and just beyond it ε is 14 + 14i along c. Its upper end is set by the negative ε₁, and just beyond it ε is −19 + 20i across c."]}, "run_times": {"this_property": ["r²SCAN single point with independent-particle optics (10 atoms, 256 k-points, 128-point k-mesh for the optics, 152 bands, k·p interpolation between the k-points): 2.2 min on 4 vCPUs (AMD EPYC)."]}}